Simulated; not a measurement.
{"formula": "SrYAl6", "space_group": "Pmm2", "property": "plasma frequency and Fermi velocity", "method": {"name": "r²SCAN", "program": "The DFT code and BoltzTraP2 26.3.1", "known_error": "In our tests on 28 metals, its plasma frequencies missed the measured ones by 13% in the median and were mostly too high, most of all in the magnets Fe and FeSn, at 1.7 and 2.6 times the measured."}, "notes": ["BoltzTraP2 interpolated the bands from 1344 irreducible k-points. The sums over the Fermi surface are at 300 K, without spin–orbit coupling. The plasma frequency is Drude's, unscreened. All electrons are taken to have one mean free path λ, which isn't calculated. Correlations that make electrons heavier are left out."], "structure": {"cell": {"a": 4.492, "b": 6.178, "c": 6.169}, "sites": [["Sr", "1a", 0, 0, 0], ["Y", "1d", 0.5, 0.5, 0.2236], ["Al", "1b", 0, 0.5, 0.8583], ["Al", "1c", 0.5, 0, 0.4047], ["Al", "2g", 0, 0.2568, 0.4807], ["Al", "2h", 0.5, 0.2803, 0.7404]], "relaxed_in": "r²SCAN", "starting_structure": "a calculated one from the Alexandria database"}, "values": {"plasma_frequency_eV": 3.95, "rms_fermi_velocity_1e5_m_per_s": 5.65, "resistivity_times_mean_free_path_1e-16_ohm_m2": 19.3, "lowest_plasma_frequency_eV": 3.2, "highest_plasma_frequency_eV": 4.4, "resistivity_times_mean_free_path_along_best_axis_1e-16_ohm_m2": 15.9, "resistivity_times_mean_free_path_along_worst_axis_1e-16_ohm_m2": 27.1}, "ground_state": {"method": "r²SCAN", "program": "dft", "energy_above_hull_meV_per_atom": 100, "magnetic_order": "none"}, "notes_on_the_results": {"notes": ["The plasma frequency is 4.40 eV along a, 4.15 along b and 3.20 along c, with a root mean square of 3.95. On their own k-mesh, these sums have 0.40 states per eV and atom at the Fermi level.", "The resistivity times λ is 15.9 × 10⁻¹⁶ Ω m² along a, 17.9 along b and 27.1 along c, with a harmonic mean of 19.3."]}, "run_times": {"this_property": ["r²SCAN single point with band energies (8 atoms, 250 k-points, bands at 91 k-points): 28 s on 4 vCPUs (Intel Xeon).", "r²SCAN single point with band energies, 6 runs (8 atoms, 250 k-points): from 8 s (bands at 320 k-points) to 35 s (bands at 1,344 k-points) on 16 vCPUs, summing to 1.7 min.", "BoltzTraP2, band interpolation and Boltzmann transport, 4 runs (8 atoms): from 6 s (6 bands, 216 irreducible k-points) to 11 s (6 bands, 1,344 irreducible k-points) on 4 vCPUs (Intel Xeon), summing to 35 s.", "Together these used 32 vCPU-minutes."]}}